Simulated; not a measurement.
{"formula": "Ba4Os6O18Cl", "space_group": "I23", "property": "band gap", "method": {"name": "HSE06, without phonons or spin–orbit coupling", "program": "dft", "known_error": "In our tests HSE06 left no gap in two magnets that are measured to have one of about 1 eV or more."}, "notes": ["The calculation keeps the crystal's symmetry, so it could miss a gap that needs orbitals or charges to order, or atoms to pair.", "Spin–orbit coupling, which is left out, can open a gap in a partly filled 4d or 5d shell.", "An atomic sphere holds only a third to three quarters of a 4d or 5d ion's spin.", "The remaining notes are on the crystal's structure and ground state.", "Without a U, r²SCAN can turn an insulating oxide or halide with moments into a metal.", "The magnetic orders were compared without spin–orbit coupling, which is strong on Os, and can change which is lowest.", "r²SCAN can give a metal moments that are too large, or that the real one lacks, and can choose the wrong order."], "structure": {"cell": {"a": 9.399}, "sites": [["Ba", "8c", 0.1852, 0.1852, 0.1852], ["Os", "12e", 0.1365, 0.5, 0], ["O", "12d", 0.3404, 0, 0], ["O", "24f", 0.0114, 0.2915, 0.6402], ["Cl", "2a", 0, 0, 0]], "relaxed_in": "r²SCAN", "starting_structure": "a calculated one from the Materials Project"}, "values": {"band_gap_eV": 0.0, "sizes_of_the_largest_moments_within_atomic_spheres_μB": {"Os": 0.81}}, "ground_state": {"method": "r²SCAN", "program": "dft", "energy_above_hull_meV_per_atom": 0, "band_gap_eV": 0.0, "band_gap_with_spin_orbit_eV": 0.0, "magnetic_order": "antiferromagnetic"}, "run_times": {"this_property": ["HSE06 single point with band energies, 2 runs (58 atoms, 2×2×2 k-mesh, bands at 2 k-points, spin-polarised): 11 to 12 min each on 32 vCPUs (AMD EPYC).", "PBEsol+U single point, 6 runs (58 atoms, 4 k-points, spin-polarised): 15 to 35 s each on 4 vCPUs (AMD EPYC), summing to 2.3 min.", "PBEsol+U search for the lowest filling of the orbitals (58 atoms, 4 k-points, spin-polarised, light settings): 3.6 min on 4 vCPUs (AMD EPYC).", "Together these used 13 vCPU-hours."]}}